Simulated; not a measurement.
{"formula": "SrVF4", "space_group": "C2/c", "property": "relaxed structure and formation energy", "method": {"name": "r²SCAN+U (U = 1 eV on V)", "program": "dft", "known_error": "On oxides and halides with a U in our tests, it missed measured formation enthalpies by 0.03 eV per atom and volumes by 1% on average. Its competing phases and elements may have used one too. Put on one zero, their energies agreed within 0.13 meV per atom in nine of ten, but about one magnetic run in fifty ended in another state."}, "notes": ["A learned potential took the relaxation's first steps, and DFT finished it. No distortion of lower symmetry was looked for, except any that an order of spins or orbitals brings, so the crystal may be unstable against one.", "The hull is built from a list of measured and predicted phases of these elements, in the same method. Most of those were relaxed by a learned potential and then loosely by DFT, which in a few left the potential's cell as it was.", "The energies of the metals with a U, and of O₂, F₂ and Cl₂, each have a shift that is fitted to measured formation enthalpies.", "In our tests on fluorides of Cr and Co, the method favoured the metal's higher valence by about 0.2 eV per metal atom, which bears on the energy above the hull.", "A label such as F1 counts that element's sites, in the structure's order.", "The formation energy is relative to fcc Sr (ferromagnetic in r²SCAN, unlike the real metal; the moments lower that metal by about 8 meV per Sr atom), V's fitted energy and F₂'s fitted energy.", "In our tests on five chlorides and bromides, the gap in r²SCAN with a U was up to 1.5 eV too narrow. We have tested no fluoride, whose gap may be several eV too narrow.", "r²SCAN+U can choose the wrong magnetic order, or give one to a crystal that really has none."], "structure": {"cell": {"a": 7.258, "b": 11.291, "c": 5.36, "beta": 127.47}, "sites": [["Sr", "4e", 0, 0.1393, 0.25], ["V", "4e", 0, 0.5783, 0.25], ["F", "8f", 0.1463, 0.2948, 0.6485], ["F", "8f", 0.234, 0.4651, 0.235]], "relaxed_in": "r²SCAN+U (U = 1 eV on V)", "before_relaxation": {"source": "a calculated one from the Alexandria database", "space_group": "C2/c", "cell": {"a": 7.405, "b": 11.538, "c": 5.486, "beta": 128.59}, "sites": [["Sr", "4e", 0, 0.1394, 0.25], ["V", "4e", 0, 0.5821, 0.25], ["F", "8f", 0.149, 0.2932, 0.6493], ["F", "8f", 0.2326, 0.4676, 0.2377]]}}, "values": {"formation_energy_eV_per_atom": -3.566, "energy_above_hull_meV_per_atom": 60, "band_gap_eV": 2.72, "gap_is_direct": false, "least_direct_gap_eV": 2.73, "density_g_per_cm3": 4.09, "volume_Å3_per_atom": 14.53, "magnetic_order": "antiferromagnetic", "kind_of_order_is_decided_in_this_method": true, "net_moment_μB_per_formula_unit": 0.0, "dimensions_of_bonding": 3, "is_polar": false, "nearest_neighbours_Å": {"V–F": 2.04, "Sr–F": 2.4}, "neighbours": {"Sr": "8 F at 2.40 to 2.72 Å", "V": "6 F (2 at 2.04, 2 at 2.12 and 2 at 2.17 Å)", "F1": "1 V at 2.04 Å and 2 Sr at 2.40 and 2.45 Å", "F2": "2 V at 2.12 and 2.17 Å (97° apart) and 2 Sr at 2.50 and 2.72 Å"}, "shortest_distances_of_other_pairs_Å": {"V–V": 3.21, "Sr–V": 3.69, "Sr–Sr": 3.84}, "lowest_mixture_of_other_formulas": [{"formula": "SrF2", "space_group": "Fm-3m", "share_of_atoms": 0.5, "formation_energy_eV_per_atom": -4.254, "structure_is_from": "the Materials Project"}, {"formula": "VF2", "space_group": "P4_2/mnm", "share_of_atoms": 0.5, "formation_energy_eV_per_atom": -2.998, "structure_is_from": "the Materials Project"}], "energy_above_that_mixture_meV_per_atom": 60}, "notes_on_the_results": {"notes": ["Through its 8 F, Sr shares edges with 4 Sr and 4 V, and corners with 4 V. Through its 6 F, V shares edges with 4 Sr and 2 V, and corners with 4 Sr.", "Another structure of this formula, one built by analogy with a form of SrCrF₄, in space group I4/mcm, lies 53 meV per atom above the crystal.", "Occupations of the d shells' natural orbitals, out of 1 for each spin, with U = 1 eV on V: V, majority 0.99 × 3, 0.11, 0.10 and minority 0.10, 0.08, 0.04 × 2, 0.03.", "The band gap is indirect, from a point near k = (0.5, 0, 0.14) to Γ. The least direct gap lies at Γ. Here k is in the reciprocal axes of the conventional cell."]}, "run_times": {"relaxation_and_ground_state": ["The learned potential PET-OMat, first guess at the structure, which DFT may not use (12 atoms): 10 s on 4 vCPUs (AMD EPYC).", "r²SCAN+U single point, 9 runs: from 10 s (12 atoms, 60 k-points, light settings) to 18 s (24 atoms, 30 k-points, spin-polarised, light settings) on 4 vCPUs (AMD EPYC), summing to 2.0 min.", "r²SCAN+U single point, 8 runs (spin-polarised): from 7 s (24 atoms, 30 k-points, light settings) to 15 s (12 atoms, 224 k-points) on 16 vCPUs (AMD EPYC), summing to 81 s.", "r²SCAN+U relaxation, 2 runs (12 atoms, spin-polarised, 5 steps): 9 s (48 k-points) and 15 s (60 k-points) on 16 vCPUs (AMD EPYC).", "r²SCAN+U single point with band energies, 2 runs (12 atoms, 224 k-points, spin-polarised): 19 s (bands at 22 k-points) and 27 s (bands at 119 k-points) on 16 vCPUs (AMD EPYC).", "Together these used 49 vCPU-minutes."]}}